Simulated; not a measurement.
{"formula": "YPuO5", "space_group": "C2/c", "property": "magnetic ground state among collinear orders", "method": {"name": "r²SCAN+U (U = 1 eV on Pu)", "program": "dft", "known_error": "Our tests don't give its error for the magnetic order of a compound of Np or Pu, and it can choose the wrong order, or give one to a crystal that really has none."}, "notes": ["The moments are spins alone, and a site's is that within a sphere whose radius is about 0.4 of its atom's shortest bond.", "A label such as O2 counts that element's sites, in the structure's order.", "The values with spin–orbit coupling rest on a further run, with no atom moved and the spins started along c. All the others leave it out. A small change in an actinide's spin doesn't show that the coupling matters little.", "The moments on plutonium are the spins alone, without the orbital moment, which opposes the spin and is usually as large or larger. The real moments on plutonium, and their order, may be quite different, or they may vanish.", "With spin–orbit coupling a gap in r²SCAN+U is usually too narrow, so it needn't be nearer the real one than the gap without."], "caution": "Some of these results are doubtful; see the notes after them.", "values": {"magnetic_order": "antiferromagnetic", "kind_of_order_is_decided_in_this_method": true, "net_moment_μB_per_formula_unit": 0.0, "site_moments_μB": {"Pu": [1.1, -1.1], "O2": [0.07, -0.07], "O3": [0.06, -0.06]}, "with_spin_orbit": {"sizes_of_spin_moments_μB": {"Pu": 0.99}}, "without_it_on_the_same_k_points": {"sizes_of_spin_moments_μB": {"Pu": 1.1}}, "list_of_orders": [{"order": "the ground state's order (spins opposed in all of the Pu–Pu pairs at 4.02 Å, half at 5.59 Å and all at 6.44 Å)", "energy_meV_per_magnetic_atom": -4.8}, {"order": "spins opposed in half of the Pu–Pu pairs at 4.02 Å, half at 5.59 Å and all at 6.44 Å", "energy_meV_per_magnetic_atom": -3.9}, {"order": "spins opposed in none of the Pu–Pu pairs at 4.02 Å, half at 5.59 Å and all at 6.44 Å", "energy_meV_per_magnetic_atom": -3.2}, {"order": "spins opposed in all of the Pu–Pu pairs at 4.02 Å, half at 5.59 Å and none at 6.44 Å", "energy_meV_per_magnetic_atom": -2.9}, {"order": "parallel spins", "energy_meV_per_magnetic_atom": 0}]}, "structure": {"cell": {"a": 9.149, "b": 6.444, "c": 8.05, "beta": 116.21}, "sites": [["Y", "4e", 0, 0.4566, 0.25], ["Pu", "4a", 0, 0, 0], ["O", "4e", 0, 0.1096, 0.25], ["O", "8f", 0.0081, 0.3019, 0.9633], ["O", "8f", 0.2267, 0.013, 0.617]], "relaxed_in": "r²SCAN+U (U = 1 eV on Pu)", "starting_structure": "a calculated one from the Alexandria database"}, "ground_state": {"method": "r²SCAN+U", "program": "dft", "energy_above_hull_meV_per_atom": 153}, "notes_on_the_results": {"notes": ["By their coarse meshes of k-points, the list's energies can be several meV off.", "Spins are opposed in all of the Pu–Pu pairs at 4.02 Å and in half at 5.59 Å. The spins form alternating (1 1 −2) layers, 3.4 Å apart. The pairs that O bridges at over 140° are Pu–O–Pu at 4.02 Å (141°), all opposed.", "This is the lowest state found from ten collinear starts. The list's distances and energies, per Pu, are from rougher runs with fewer k-points, on the structure relaxed from parallel spins. With the full k-points, and relaxed only where that promised a gain, this state lies 4.8 meV per Pu below parallel spins. Relaxing this order promised next to no gain, so its structure is the one to which the parallel start relaxed. The list leaves out further states, from −1.3 up.", "The electrons with a U may settle in several states, and this is the lowest that a search found in this cell."]}}